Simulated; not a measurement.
{"formula": "HfSiSe", "space_group": "P4/nmm", "property": "Seebeck coefficient against doping and temperature", "of": {"carriers": "holes"}, "method": {"name": "Boltzmann equation at a constant relaxation time, on r²SCAN's bands with spin–orbit coupling", "program": "The DFT code and BoltzTraP2 26.3.1", "known_error": "In our tests on six undoped semimetals at 300 K, it had the wrong sign in four, and missed the measured coefficients by 9 to 177 μV/K. In later tests with the DFT code on ScAs and WSi₂, whose bands overlap by over 1 eV, it had the right signs, and missed their small coefficients by up to 7 μV/K. Our only test on a doped crystal whose bands overlap by over 0.1 eV in r²SCAN was Cu₃SbSe₄, which is really a semiconductor, and there it missed measured coefficients by up to 340 μV/K. Our checks add no k-points between the lines that a note describes, so a value can occasionally be off by several times what they show, above all where many bands cross near an edge, as in a supercell."}, "notes": ["Each mass is that of one parabolic band with as many holes and the same conductivity or Seebeck coefficient. Those are of the holes alone, and count the undoped crystal's own among them.", "The values without an axis are for grains of all orientations side by side.", "While one sign of carrier conducts, the coefficient depends on how the relaxation time changes with energy, and not on its length. The second set of values has scattering in proportion to the density of states, which in doped crystals missed measurements by more, nearly always falling short, and sometimes had the wrong sign. Among undoped semimetals it had the measured sign in CoSi, NbP, NbAs, TaAs and ScAs, but on r²SCAN's bands not in Fe₂VAl.", "Doping only moves the Fermi level in the static crystal's bands, which is crude at 10²¹ per cm³. Phonon drag and polarons are left out, and whether the crystal can be so doped or so heated isn't calculated."], "caution": "Some of these results are doubtful; see the notes after them.", "values": {"net_doping_per_cm3": [1e+18, 1e+19, 1e+20, 1e+21], "seebeck_coefficient_microvolt_per_K": {"300 K": [-4, -4, -4, -4], "600 K": [-5, -5, -5, 5], "900 K": [-2, -2, -1, 13]}, "seebeck_coefficient_with_scattering_by_density_of_states_microvolt_per_K": {"300 K": [5, 5, 5, 7], "600 K": [11, 11, 11, 11], "900 K": [16, 16, 16, 15]}, "seebeck_coefficient_by_axis_microvolt_per_K": {"a": {"300 K": [-2, -2, -3, -4], "600 K": [-3, -3, -3, 5], "900 K": [0, 0, 1, 14]}, "c": {"300 K": [-35, -35, -36, 9], "600 K": [-46, -46, -45, 8], "900 K": [-45, -44, -42, 1]}}, "conductivity_over_relaxation_time_1e18_per_ohm_m_s": {"300 K": [230, 230, 230, 210], "600 K": [230, 230, 230, 220], "900 K": [230, 230, 230, 230]}, "conductivity_over_relaxation_time_by_axis_1e18_per_ohm_m_s": {"a": {"300 K": [330, 330, 330, 300], "600 K": [330, 330, 330, 320], "900 K": [330, 330, 330, 340]}, "c": {"300 K": [29, 29, 28, 19], "600 K": [30, 30, 29, 23], "900 K": [32, 32, 31, 27]}}, "undoped_seebeck_coefficient_microvolt_per_K": {"300 K": -4, "600 K": -5, "900 K": -2}, "undoped_seebeck_coefficient_with_scattering_by_density_of_states_microvolt_per_K": {"300 K": 5, "600 K": 11, "900 K": 16}, "undoped_seebeck_coefficient_by_axis_microvolt_per_K": {"a": {"300 K": -2, "600 K": -3, "900 K": 0}, "c": {"300 K": -35, "600 K": -46, "900 K": -45}}, "undoped_conductivity_over_relaxation_time_1e18_per_ohm_m_s": {"300 K": 230, "600 K": 230, "900 K": 230}, "undoped_conductivity_over_relaxation_time_by_axis_1e18_per_ohm_m_s": {"a": {"300 K": 330, "600 K": 330, "900 K": 330}, "c": {"300 K": 29, "600 K": 30, "900 K": 32}}, "undoped_carriers_of_each_sign_per_cm3": {"300 K": 5.9e+20, "600 K": 6.3e+20, "900 K": 7.1e+20}, "fermi_level_below_the_valence_band_top_eV": {"300 K": [0.25, 0.25, 0.26, 0.38], "600 K": [0.25, 0.26, 0.27, 0.39], "900 K": [0.26, 0.26, 0.27, 0.39]}, "conductivity_mass_in_electron_masses": {"300 K": [0.14, 0.14, 0.14, 0.18], "600 K": [0.15, 0.15, 0.15, 0.19], "900 K": [0.16, 0.16, 0.16, 0.19]}, "seebeck_mass_in_electron_masses": {"300 K": [0.6, 0.6, 0.61, 0.68], "600 K": [0.65, 0.65, 0.66, 0.76], "900 K": [0.71, 0.71, 0.72, 0.79]}, "highest_power_factor_over_relaxation_time_1e10_W_per_m_K2_s": {"600 K": 0.53, "900 K": 4.0}, "doping_at_that_power_factor_per_cm3": {"600 K": 1e+21, "900 K": 1e+21}, "seebeck_coefficient_at_that_power_factor_microvolt_per_K": {"600 K": 5, "900 K": 13}, "overlap_of_these_bands_eV": 0.49}, "structure": {"origin_choice": 2, "cell": {"a": 3.528, "c": 9.292}, "sites": [["Hf", "2c", 0.25, 0.25, 0.2292], ["Si", "2a", 0.75, 0.25, 0], ["Se", "2c", 0.25, 0.25, 0.6479]], "relaxed_in": "r²SCAN", "starting_structure": "a measured one from the Crystallography Open Database"}, "ground_state": {"method": "r²SCAN", "program": "dft", "energy_above_hull_meV_per_atom": 0, "magnetic_order": "none"}, "notes_on_the_results": {"notes": ["The undoped crystal's own electrons and holes change the coefficient by 10 μV/K or more up to 10²¹ per cm³ at 300 K, up to 10²¹ at 600 K and up to 10²¹ at 900 K, and the second set's often at heavier doping and lower temperature too. Those values, of which some even have their sign reversed, hang on the overlap, and on giving electrons and holes the same relaxation time. r²SCAN can close a real gap. HSE06 gives these bands no gap.", "The bands have an overlap of 0.49 eV, against an overlap of 0.58 eV without spin–orbit coupling. A narrow gap or an overlap can change much with the method, and these results with it.", "Within 0.3 eV of their top, the valence bands have maxima at a point near k = (0.19, 0.18, 0.08) (4 valleys). Here k is in the reciprocal axes of the conventional cell. Valleys with a barrier of under 15 meV between them count as one. Where two bands cross, the interpolation can make the crossing look like a valley.", "The sums count the calculated bands' states within 1.2 eV of the band edges, with BoltzTraP2's limit on the Fermi function's argument (fd._FD_XMAX) set to 60. For the second set, our script finds the mean squared velocity at each energy in bins of 0.005 meV, on up to eight randomly shifted k-meshes.", "BoltzTraP2 interpolated the bands from 1,956 k-points that symmetry leaves distinct, and misses further points near the edges by about 4 meV. The crystal's lattice planes lie up to 9.3 Å apart, so each k-point near a band edge was put on a line of 16 across the zone, at right angles to those planes. As a check, the sums were repeated with lines of half as many, and with a Fourier series that is smoother from one line to the next, and on a coarser mesh of the interpolated bands, each time with other random shifts. That changes the given tables of Seebeck coefficients and conductivities by 3% or less, with a coefficient's size taken as at least 86 μV/K and at most 500.", "If the real crystal has a gap, even HSE06 may leave it too narrow or closed, since the structure was relaxed without one, which can move the bonds that set it.", "The undoped values hang on the overlap, and the coefficient above all on the assumption that electrons and holes have the same relaxation time. At 300, 600 and 900 K the two sets disagree even in its sign, so the bands alone don't settle it.", "The highest power factor is sought among the dopings of 10¹⁷ to 10²¹ per cm³ that give the coefficient the carriers' own sign, and leave the Fermi level within 0.5 eV of the overlap. At 600 and 900 K it is still rising at one of those limits. At 300 K there is no such doping. At 600 and 900 K its coefficient is under 100 μV/K in size, so the carriers' own conduction of heat would leave a poor thermoelectric.", "The remaining notes are on the crystal's structure and ground state.", "Its volume ends 6% larger and its cell's c ends 12% longer than in the measured structure from which it began, which is beyond the usual error."]}, "run_times": {"this_property": ["r²SCAN+SOC single point with band energies, 4 runs (6 atoms, 432 k-points): from 13 s (bands at 45 k-points) to 27 s (bands at 256 k-points) on 16 vCPUs (AMD EPYC), summing to 89 s.", "r²SCAN+SOC single point with band energies, 6 runs (6 atoms, 432 k-points): from 1.9 min (bands at 216 k-points) to 4.9 min (bands at 215 k-points) on 4 vCPUs (Intel Xeon), summing to 19 min.", "BoltzTraP2, band interpolation and Boltzmann transport, 4 runs (6 atoms, 5 bands): from 47 s to 82 s (both of those: 1,956 irreducible k-points) on 4 vCPUs (Intel Xeon), summing to 4.5 min.", "BoltzTraP2, band interpolation and search for valleys (6 atoms, 5 bands, 668 irreducible k-points): 24 s on 4 vCPUs (Intel Xeon).", "Together these used 2.0 vCPU-hours."]}}